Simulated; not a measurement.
{"series": "Exchange of hydroxide, oxide or water for C₆H₁₅NO₃, to give M(IV) with 1 × triethanolamine, at a net charge of 0", "what_changes": "the element M", "about": "These values are gathered from the members' own records, and the series may have further members that aren't given here. A pair of members is compared in the methods that have both. The methods disagree on it if two put it in opposite orders, each by more than any stated margin, and it's otherwise too close to tell if one is within that margin. Signs are counted likewise. A percentage is null where the mean size is within the margin. Agreement between methods doesn't show that they're right.", "quantities": [{"quantity": "log₁₀ K of exchange, with 12 outer waters", "methods_and_checks": ["Single points in def2-TZVPD and SMD water, with any CCSD(T) in a local approximation (DLPNO) and near its basis limit, on B3LYP-D4's structures and vibrations of the lowest forms that a learned potential proposed, at 25 °C. Any CCSD(T) has ωB97M-V's outer waters. All methods share their arrangements, which scatter by about 6 kJ/mol a solute, so small differences between members may be chance. We found too few measured constants of this sort to check it. As a rough guide, this is the check of our binding constants. Against 553 binding constants that were measured, or follow from measured constants, ωB97M-V's values with 12 outer waters were 2.5 powers of ten off on average (50% of their mean size), with a mean error of +1.8.", {"for": ["Ti"], "about": "The local approximation can err more for a metal's oxo ions than for other species. On seven such reactions it was within 0.04 eV of canonical CCSD(T) for four, and off by 1.0, 2.2 and 2.3 powers of ten for the rest, the last being for HMnO₄'s pKa with no outer waters, which it puts at −2.0 against the canonical −4.3 (about 50% off)."}], "members": [{"member": "Ti", "note": "[Ti(OH)₄(H₂O)₂] + C₆H₁₅NO₃ ⇌ [Ti(C₆H₁₃NO₃)(OH)₂] + 4 H₂O.", "ωB97M-V": 11.4, "PBE0-D3(BJ)": 13.7, "r²SCAN-D4": 11.8, "CCSD(T)": 14.5}, {"member": "Zr", "note": "[Zr(OH)₄(H₂O)₂] + C₆H₁₅NO₃ ⇌ [Zr(C₆H₁₂NO₃)(OH)(H₂O)] + 4 H₂O.", "ωB97M-V": 4.3, "PBE0-D3(BJ)": 7.0, "r²SCAN-D4": 4.7, "CCSD(T)": 6.5}, {"member": "Hf", "note": "[Hf(OH)₄(H₂O)₂] + C₆H₁₅NO₃ ⇌ [Hf(C₆H₁₂NO₃)(OH)(H₂O)₂] + 3 H₂O.", "ωB97M-V": 8.5, "PBE0-D3(BJ)": 7.8, "r²SCAN-D4": 7.7}], "agreement": {"margin": 0.5, "all methods": {"on_each_member's_sign": {"agree": 3, "disagree": 0}, "on_each_pair's_order": {"agree": 3, "disagree": 0}}, "PBE0-D3(BJ) against ωB97M-V": {"on_each_member's_sign": {"agree": 3, "disagree": 0}, "on_each_pair's_order": {"agree": 3, "disagree": 0}, "mean_difference": 1.43, "mean_absolute_difference_as_percent_of_the_mean_size": 23.6, "mean_absolute_difference_in_changes_between_members_as_percent_of_their_mean_size": 47.9}, "r²SCAN-D4 against ωB97M-V": {"on_each_member's_sign": {"agree": 3, "disagree": 0}, "on_each_pair's_order": {"agree": 3, "disagree": 0}, "mean_difference": 0.0, "mean_absolute_difference_as_percent_of_the_mean_size": 6.6, "mean_absolute_difference_in_changes_between_members_as_percent_of_their_mean_size": 16.9}, "CCSD(T) against ωB97M-V": {"on_each_member's_sign": {"agree": 2, "disagree": 0}, "on_each_pair's_order": {"agree": 1, "disagree": 0}, "mean_difference": 2.65, "mean_absolute_difference_as_percent_of_the_mean_size": 33.8, "mean_absolute_difference_in_changes_between_members_as_percent_of_their_mean_size": 12.7}}}, {"quantity": "log₁₀ K of exchange, with no outer waters", "methods_and_checks": ["Single points in def2-TZVPD and SMD water, with any CCSD(T) in a local approximation (DLPNO) and near its basis limit, on B3LYP-D4's structures and vibrations of the lowest forms that a learned potential proposed, at 25 °C. Each species' form was chosen by ωB97M-V, allowing for outer waters, and so needn't be its lowest without them, or in another method. We found too few measured constants of this sort to check it. As a rough guide, this is the check of our binding constants. Against 553 binding constants that were measured, or follow from measured constants, ωB97M-V's values with no outer waters were 9.3 powers of ten off on average (185% of their mean size), with a mean error of +9.3.", {"for": ["Ti"], "about": "The local approximation can err more for a metal's oxo ions than for other species. On seven such reactions it was within 0.04 eV of canonical CCSD(T) for four, and off by 1.0, 2.2 and 2.3 powers of ten for the rest, the last being for HMnO₄'s pKa with no outer waters, which it puts at −2.0 against the canonical −4.3 (about 50% off)."}], "members": [{"member": "Ti", "note": "[Ti(OH)₄(H₂O)₂] + C₆H₁₅NO₃ ⇌ [Ti(C₆H₁₃NO₃)(OH)₂] + 4 H₂O.", "ωB97M-V": 14.2, "PBE0-D3(BJ)": 15.2, "r²SCAN-D4": 14.0, "LC-ωPBE-D3(BJ)": 16.7, "CCSD(T)": 17.2}, {"member": "Zr", "note": "[Zr(OH)₄(H₂O)₂] + C₆H₁₅NO₃ ⇌ [Zr(C₆H₁₂NO₃)(OH)(H₂O)] + 4 H₂O.", "ωB97M-V": 7.3, "PBE0-D3(BJ)": 8.8, "r²SCAN-D4": 7.2, "LC-ωPBE-D3(BJ)": 9.5, "CCSD(T)": 9.6}, {"member": "Hf", "note": "[Hf(OH)₄(H₂O)₂] + C₆H₁₅NO₃ ⇌ [Hf(C₆H₁₂NO₃)(OH)(H₂O)₂] + 3 H₂O.", "ωB97M-V": 9.2, "PBE0-D3(BJ)": 8.8, "r²SCAN-D4": 8.3, "LC-ωPBE-D3(BJ)": 10.0}], "agreement": {"margin": 0.5, "all methods": {"on_each_member's_sign": {"agree": 3, "disagree": 0}, "on_each_pair's_order": {"agree": 2, "disagree": 0, "too_close_to_tell": 1}}, "PBE0-D3(BJ) against ωB97M-V": {"on_each_member's_sign": {"agree": 3, "disagree": 0}, "on_each_pair's_order": {"agree": 2, "disagree": 0, "too_close_to_tell": 1}, "mean_difference": 0.7, "mean_absolute_difference_as_percent_of_the_mean_size": 9.4, "mean_absolute_difference_in_changes_between_members_as_percent_of_their_mean_size": 27.5}, "r²SCAN-D4 against ωB97M-V": {"on_each_member's_sign": {"agree": 3, "disagree": 0}, "on_each_pair's_order": {"agree": 3, "disagree": 0}, "mean_difference": -0.4, "mean_absolute_difference_as_percent_of_the_mean_size": 3.9, "mean_absolute_difference_in_changes_between_members_as_percent_of_their_mean_size": 11.6}, "LC-ωPBE-D3(BJ) against ωB97M-V": {"on_each_member's_sign": {"agree": 3, "disagree": 0}, "on_each_pair's_order": {"agree": 2, "disagree": 0, "too_close_to_tell": 1}, "mean_difference": 1.83, "mean_absolute_difference_as_percent_of_the_mean_size": 17.9, "mean_absolute_difference_in_changes_between_members_as_percent_of_their_mean_size": 24.6}, "CCSD(T) against ωB97M-V": {"on_each_member's_sign": {"agree": 2, "disagree": 0}, "on_each_pair's_order": {"agree": 1, "disagree": 0}, "mean_difference": 2.65, "mean_absolute_difference_as_percent_of_the_mean_size": 24.7, "mean_absolute_difference_in_changes_between_members_as_percent_of_their_mean_size": 10.1}}}, {"quantity": "the product's shortest bond from the centre to that ligand, in Å", "methods_and_checks": ["B3LYP-D4 in C-PCM water, with no outer waters. Each species' form was chosen by ωB97M-V, allowing for outer waters, and so needn't be its lowest without them, or in another method."], "members": [{"member": "Ti", "note": "In [Ti(C₆H₁₃NO₃)(OH)₂].", "B3LYP-D4": 1.881}, {"member": "Zr", "note": "In [Zr(C₆H₁₂NO₃)(OH)(H₂O)].", "B3LYP-D4": 2.033}, {"member": "Hf", "note": "In [Hf(C₆H₁₂NO₃)(OH)(H₂O)₂].", "B3LYP-D4": 2.039}]}]}